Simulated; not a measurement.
{"material": "amorphous Hf₀.₉Zr₀.₁O₂ on GaN", "family": "amorphous insulators on GaN and silicon carbide", "design": {"channel": "GaN", "host": "Hf", "guest": "Zr", "share": 0.1, "nitrogen": 0}, "what": "one cell of amorphous Hf₀.₉Zr₀.₁O₂", "formula": "Hf30Zr3O66", "method": "Quenched from the melt with the learned potential PET-MAD, which also gave the vibrations, and relaxed with its cell in r²SCAN (our DFT code). The gap with vibrations is from one snapshot, so its difference from the gap at rest is noisy. A gap is at Γ. It passes over one filled level for every 20 anions, and up to as many empty ones that are spread over fewer than ten atoms. The optical permittivity is from r²SCAN in VASP.", "check_against_measurements": {"summary": "Barriers for holes were compared with 18 photoemission values from three groups, mostly of simple oxides on GaN. A change of insulator within one group's values was 0.63 eV off, against 1.03 eV for predicting no change, but among the metal oxides alone it was hardly better than predicting no change. Barriers for electrons failed the same check (1.6 eV off, no better than no change), and oxynitrides, the interface's own dipole and the other properties are unchecked.", "properties": {"barrier for holes": {"bar": "missed, with an error in a change of 0.63 eV, where 0.5 was allowed and predicting no change gives 1.03", "least_change_taken_as_resolved": "0.65 eV"}}, "failed": {"barrier for electrons": "an error in a change of 1.63 eV, against a bar of 0.50 and 1.60 for predicting no change"}}, "known_limit": "Against 12 measured cases on GaN and SiC, ten of this method's conduction edges were within about 0.8 eV, as often high as low. MgO's was about 3 eV too low, and that of an oxide of Al and Ti 1.5 eV too high. So a change in the barrier for electrons between insulators was no better than predicting none.", "caveats": ["By our own rule, a cell is partly crystallised if its cations' strongest Bragg peak is over half a perfect crystal's. Glassy ones have 0.15 to 0.4 of it, and some lie between.", "The hybrid's gaps of these glasses can miss those of real films by about 2 eV either way. Silica's is 9.9 eV against a measured 8.9 (Afanas'ev and Stesmans, 2000), and MgO's barriers on GaN are 2.3 eV for holes and 0.1 for electrons, against a measured 1.2 and 2.8 (Supardan and colleagues, 2019)."], "quench_ps": 14.1, "partly_crystallised": false, "density_g_cm3": 8.437, "optical_permittivity_zz": 4.094, "gap_ev": {"r2scan": 4.616, "hse06": 5.71, "dielectric_dependent_pbe0": 6.424, "dielectric_dependent_pbe0_with_vibrations": 6.13}, "cations": {"Hf": {"anions_around": 6.3, "median_bond_angstrom": 2.11}, "Zr": {"anions_around": 6.333, "median_bond_angstrom": 2.125}}, "largest_force_left_ev_angstrom": 0.019, "structure_from_learned_potential": {"lattice_angstrom": [[10.98, 0.0, 0.0], [0.0, 10.98, 0.0], [0.0, 0.0, 10.98]], "sites_fractional": [["O", 0.9619, 0.8491, 0.9899], ["Hf", 0.6598, 0.9702, 0.6409], ["Hf", 0.6139, 0.2069, 0.4209], ["Hf", 0.1865, 0.691, 0.2092], ["O", 0.7557, 0.2583, 0.3192], ["O", 0.8322, 0.9203, 0.6692], ["O", 0.0538, 0.0983, 0.1856], ["Hf", 0.7066, 0.5555, 0.3762], ["Hf", 0.1725, 0.2433, 0.254], ["Zr", 0.9671, 0.8967, 0.8003], ["O", 0.66, 0.7053, 0.264], ["O", 0.8619, 0.658, 0.4374], ["Hf", 0.2491, 0.0094, 0.7782], ["Hf", 0.7165, 0.1887, 0.1602], ["O", 0.8562, 0.3817, 0.7507], ["O", 0.2749, 0.6671, 0.6986], ["O", 0.0508, 0.5387, 0.5739], ["O", 0.1528, 0.6733, 0.0298], ["Hf", 0.4342, 0.7642, 0.6493], ["O", 0.3183, 0.4066, 0.5299], ["Hf", 0.9552, 0.4088, 0.1531], ["Hf", 0.2722, 0.7036, 0.8849], ["O", 0.6274, 0.0533, 0.2929], ["O", 0.4883, 0.9365, 0.5704], ["O", 0.1249, 0.3379, 0.098], ["O", 0.7252, 0.8784, 0.4469], ["O", 0.7025, 0.2093, 0.7708], ["O", 0.4927, 0.0661, 0.0249], ["O", 0.0705, 0.0314, 0.7124], ["Hf", 0.2088, 0.2869, 0.9354], ["O", 0.022, 0.2881, 0.5885], ["O", 0.5349, 0.4772, 0.3193], ["Hf", 0.5478, 0.1745, 0.8763], ["O", 0.7091, 0.4811, 0.539], ["O", 0.4991, 0.3459, 0.776], ["O", 0.3194, 0.1805, 0.1707], ["O", 0.3488, 0.9389, 0.3127], ["Hf", 0.4496, 0.0562, 0.217], ["O", 0.8813, 0.2501, 0.0857], ["O", 0.2063, 0.1107, 0.9194], ["O", 0.6073, 0.9946, 0.824], ["O", 0.1496, 0.8598, 0.1914], ["Hf", 0.511, 0.896, 0.9573], ["O", 0.7603, 0.0174, 0.1075], ["O", 0.5447, 0.2397, 0.2119], ["O", 0.8594, 0.7221, 0.8329], ["Hf", 0.3694, 0.2818, 0.6456], ["O", 0.4374, 0.143, 0.4027], ["O", 0.8395, 0.4777, 0.2879], ["Hf", 0.7127, 0.8911, 0.2656], ["O", 0.1905, 0.6074, 0.3989], ["O", 0.2663, 0.8674, 0.5826], ["Hf", 0.8486, 0.2488, 0.8903], ["O", 0.0294, 0.3043, 0.8783], ["O", 0.0374, 0.5835, 0.2177], ["O", 0.3646, 0.6455, 0.2413], ["O", 0.6747, 0.2603, 0.9915], ["O", 0.2267, 0.3402, 0.7569], ["O", 0.5411, 0.8817, 0.1594], ["Hf", 0.3448, 0.0037, 0.4775], ["O", 0.3817, 0.8767, 0.8179], ["O", 0.2982, 0.5226, 0.9181], ["O", 0.0426, 0.3617, 0.3255], ["O", 0.4723, 0.6553, 0.812], ["O", 0.0673, 0.5723, 0.8236], ["Hf", 0.0025, 0.5321, 0.3951], ["Hf", 0.5125, 0.6903, 0.1477], ["Hf", 0.9372, 0.0063, 0.072], ["Zr", 0.6826, 0.6845, 0.8204], ["O", 0.8995, 0.9052, 0.2476], ["Hf", 0.0414, 0.416, 0.7211], ["O", 0.5444, 0.3007, 0.564], ["O", 0.2587, 0.1245, 0.6055], ["Hf", 0.4366, 0.3696, 0.1642], ["O", 0.624, 0.779, 0.6783], ["Hf", 0.068, 0.9587, 0.3148], ["O", 0.9605, 0.0106, 0.4684], ["Hf", 0.0708, 0.1262, 0.5585], ["O", 0.4027, 0.1318, 0.773], ["O", 0.0658, 0.8027, 0.4211], ["Hf", 0.9827, 0.6506, 0.9563], ["O", 0.6319, 0.7554, 0.9812], ["O", 0.0071, 0.7817, 0.6482], ["O", 0.9057, 0.0702, 0.8988], ["O", 0.5214, 0.5176, 0.0698], ["O", 0.6559, 0.5066, 0.8163], ["O", 0.17, 0.1035, 0.3937], ["Hf", 0.6762, 0.378, 0.6834], ["O", 0.4433, 0.6565, 0.5068], ["O", 0.4021, 0.3182, 0.9868], ["O", 0.1505, 0.8503, 0.8385], ["Hf", 0.8953, 0.835, 0.5064], ["Hf", 0.4684, 0.4855, 0.8946], ["Hf", 0.3678, 0.525, 0.4065], ["O", 0.6965, 0.1108, 0.5402], ["O", 0.8925, 0.5114, 0.0205], ["O", 0.2985, 0.3931, 0.2761], ["O", 0.3881, 0.764, 0.0241], ["Zr", 0.152, 0.7072, 0.5714]]}, "structure_after_r2scan": {"lattice_angstrom": [[11.199, -0.322, 0.064], [-0.322, 10.385, -0.111], [0.064, -0.111, 11.323]], "sites_fractional": [["O", 0.9688, 0.8672, 0.9733], ["Hf", 0.6585, 0.0092, 0.6683], ["Hf", 0.6245, 0.2211, 0.4349], ["Hf", 0.2269, 0.7095, 0.1668], ["O", 0.7309, 0.3229, 0.3071], ["O", 0.8206, 0.9388, 0.6707], ["O", 0.047, 0.0986, 0.189], ["Hf", 0.7185, 0.52, 0.3584], ["Hf", 0.1692, 0.2415, 0.2596], ["Zr", 0.9555, 0.9145, 0.7885], ["O", 0.6854, 0.6914, 0.2555], ["O", 0.8324, 0.6279, 0.4672], ["Hf", 0.2441, 0.0027, 0.7767], ["Hf", 0.7163, 0.2102, 0.1591], ["O", 0.8487, 0.3691, 0.7438], ["O", 0.2907, 0.6477, 0.6994], ["O", 0.032, 0.5325, 0.5716], ["O", 0.1458, 0.6821, 0.0095], ["Hf", 0.4413, 0.7683, 0.6524], ["O", 0.3455, 0.4065, 0.5341], ["Hf", 0.9884, 0.4316, 0.1489], ["Hf", 0.268, 0.6924, 0.8743], ["O", 0.6447, 0.0737, 0.2918], ["O", 0.4967, 0.9548, 0.5851], ["O", 0.1428, 0.3371, 0.0968], ["O", 0.734, 0.8809, 0.4232], ["O", 0.6818, 0.1887, 0.7746], ["O", 0.475, 0.0517, 0.037], ["O", 0.0751, 0.0397, 0.7091], ["Hf", 0.2011, 0.2979, 0.9272], ["O", 0.0182, 0.2761, 0.5772], ["O", 0.5306, 0.4968, 0.3006], ["Hf", 0.5268, 0.168, 0.897], ["O", 0.68, 0.4138, 0.5117], ["O", 0.4967, 0.348, 0.783], ["O", 0.323, 0.1746, 0.1891], ["O", 0.3686, 0.9225, 0.3275], ["Hf", 0.4568, 0.053, 0.2277], ["O", 0.8859, 0.2611, 0.0854], ["O", 0.1886, 0.1085, 0.9137], ["O", 0.5898, 0.9822, 0.8472], ["O", 0.1708, 0.873, 0.2041], ["Hf", 0.4983, 0.8737, 0.9731], ["O", 0.7579, 0.0294, 0.1047], ["O", 0.5438, 0.2426, 0.1906], ["O", 0.8554, 0.7292, 0.8212], ["Hf", 0.3654, 0.2835, 0.6556], ["O", 0.4537, 0.1461, 0.3981], ["O", 0.8766, 0.5144, 0.2701], ["Hf", 0.7187, 0.8938, 0.254], ["O", 0.2006, 0.623, 0.4481], ["O", 0.2726, 0.8651, 0.5962], ["Hf", 0.8419, 0.2601, 0.8958], ["O", 0.0224, 0.3227, 0.8819], ["O", 0.0968, 0.5858, 0.221], ["O", 0.3694, 0.6534, 0.2561], ["O", 0.6758, 0.2639, 0.9896], ["O", 0.2097, 0.3342, 0.747], ["O", 0.5448, 0.8702, 0.1702], ["Hf", 0.3594, 0.001, 0.4826], ["O", 0.3635, 0.8709, 0.839], ["O", 0.2944, 0.5016, 0.9151], ["O", 0.047, 0.366, 0.3183], ["O", 0.4739, 0.6654, 0.8234], ["O", 0.0795, 0.585, 0.7919], ["Hf", 0.0139, 0.5656, 0.3924], ["Hf", 0.5282, 0.6659, 0.1744], ["Hf", 0.9314, 0.0241, 0.0667], ["Zr", 0.6785, 0.7, 0.8226], ["O", 0.8985, 0.8992, 0.2142], ["Hf", 0.0335, 0.403, 0.7096], ["O", 0.5318, 0.247, 0.5934], ["O", 0.265, 0.1222, 0.5985], ["Hf", 0.4215, 0.3582, 0.1674], ["O", 0.6252, 0.795, 0.6833], ["Hf", 0.0501, 0.9425, 0.3075], ["O", 0.9648, 0.9946, 0.4655], ["Hf", 0.0809, 0.1154, 0.5493], ["O", 0.3931, 0.1258, 0.7842], ["O", 0.0154, 0.7678, 0.3974], ["Hf", 0.9889, 0.6683, 0.9265], ["O", 0.6288, 0.745, 0.9905], ["O", 0.9947, 0.7972, 0.6388], ["O", 0.8918, 0.0805, 0.8918], ["O", 0.5164, 0.5061, 0.0697], ["O", 0.6587, 0.5126, 0.8034], ["O", 0.1715, 0.0929, 0.3878], ["Hf", 0.6677, 0.3594, 0.6831], ["O", 0.4615, 0.6673, 0.5114], ["O", 0.3975, 0.3033, 0.9854], ["O", 0.1379, 0.8272, 0.8121], ["Hf", 0.8711, 0.8193, 0.5106], ["Hf", 0.4691, 0.4877, 0.9012], ["Hf", 0.3579, 0.5422, 0.4145], ["O", 0.7199, 0.1313, 0.5418], ["O", 0.9174, 0.528, 0.0164], ["O", 0.2973, 0.3949, 0.291], ["O", 0.3723, 0.7372, 0.0387], ["Zr", 0.1417, 0.6968, 0.6185]]}, "run_times": ["r²SCAN and HSE06 on the channel's crystal in our DFT code (4 atoms): 11 s on 16 vCPUs (Intel Xeon).", "melt, quench and vibrations of the glass with PET-MAD, 6 runs (99 atoms): 1,699 to 2,197 s each on 4 vCPUs (AMD EPYC).", "r²SCAN relaxation of the glass in our DFT code, 6 runs (99 atoms): 256 to 1,039 s each on 16 vCPUs (AMD EPYC, Intel Xeon).", "levels of the glass in our DFT code, once with HSE06 and twice with dielectric-dependent PBE0, 6 runs (99 atoms): 452 to 1,726 s each on 16 vCPUs (AMD EPYC, Intel Xeon).", "melt and quench of the insulator on the channel with PET-MAD, 10 runs (282 atoms): 1,193 to 2,092 s each on 16 vCPUs (AMD EPYC).", "r²SCAN relaxation of the stack in our DFT code, 10 runs (372 atoms): 417 to 1,278 s each on 16 vCPUs (AMD EPYC, Intel Xeon)."]}